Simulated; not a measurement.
{"material": "VNi₂Ga on Si(001)", "family": "metallic compounds on silicon and germanium", "design": {"semiconductor": "Si", "face": "(001)", "contact": "VNi2Ga"}, "name": "VNi₂Ga on Si(001)", "semiconductor": "Si", "semiconductor_face": "(001)", "contact": "VNi2Ga", "contact_structure": "relaxed from COD 1522462", "contact_space_group": "Fm-3m", "spin": "none, so any magnetic order is left out", "terminating_element": null, "segregated_element": null, "method": "Periodic cells of alternating semiconductor and contact, each with two interfaces and its own orientation of the contact, which takes the strain. The learned potential PET-MAD chose each cell's endings and arrangement. Our DFT code then relaxed all but the semiconductor's middle in r²SCAN (PAW, 480 eV). A barrier joins r²SCAN's Fermi level to the bulk's HSE06 band edges through the electrostatic potential in that middle, with spin–orbit coupling in the valence edge. It and the interface energy are means of the cell's two interfaces. The interface energy is against the bulk semiconductor and the strained contact, whose strain energy is the learned potential's, at the chemical potentials given, which are in the middle of any range that is left free, and against the pure element for any added atoms. That with no reservoir has each cell at the potentials that favour it least, of those that the two crystals allow. A relaxation has settled once its forces are under 0.12 eV/Å and the next step promises under 0.03 eV, or once they are under 0.35 eV/Å and two steps have gained under 0.03 eV.", "check_against_measurements": {"summary": "This method failed its comparison with measurements on such contacts. Against published barriers of 12 compound contacts on Si and Ge, half of them sputtered nitrides and most with one reading, it was 0.30 eV off (root mean square). The difference between two contacts was 0.36 eV off, which is worse than the 0.26 eV of predicting none, and had the right sign in only 7 of 18 pairs that differ by 0.2 eV or more. Three of the nitrides, including the worst miss, had an amorphous layer at the interface, which the calculation lacks, but it fails without them too. SiGe and interface energies are unchecked. So these values are this method's, and aren't known to be a real contact's.", "properties": {}}, "notes": ["every interface is clean and at 0 K; the search lets the outer 3 to 4 Å of each crystal mix, which for a reactive metal can take up most or all of the contact, as that may be only 11 Å thick", "the search is short and can miss the lowest arrangement, and the barriers have no image lowering or band bending", "the k-mesh is shifted to leave out the zone's centre, so states at a band's very edge aren't sampled; a negative barrier means that the Fermi level lies in the band, and its size is rough", "VASP supplied the band edges' small steps from the k-mesh to the true extrema, and the spin–orbit shift"], "caution": "Some of these results are doubtful; see the notes after them.", "electron_barrier_eV": 0.54, "hole_barrier_eV": 0.58, "hse06_band_gap_eV": 1.12, "interface_energy_J_per_m2": 0.13, "interface_energy_with_no_reservoir_J_per_m2": 0.65, "values_are": "means over the cells", "cells_without_a_result": 0, "barrier_standard_error_eV": 0.1, "barrier_standard_error_is": "from the 0.14 eV by which such a contact's cells usually scatter", "chemical_potentials_against_the_elements_eV": {"Si": 0.0, "V": -0.41, "Ni": -0.2, "Ga": -0.41}, "cells": [{"contact_face": "(100)", "contact_strains_percent": [-5.2, -5.2], "area_angstrom2": 59.2, "formula": "Ga16Ni42Si69V16", "electron_barrier_eV": 0.52, "hole_barrier_eV": 0.59, "interface_energy_J_per_m2": 0.02, "depth_of_the_deepest_atom_whose_bonding_differs_from_the_bulks_angstrom": 5.5, "k_mesh": [4, 4, 1], "largest_force_eV_per_angstrom": 0.087, "relaxation_settled": true, "thickest_mixed_layer_angstrom": 1.6, "contact_atoms": 74, "contact_atoms_over_3.6_angstrom_from_the_semiconductors": 41, "structure_from_the_learned_potential": {"lattice_angstrom": [[7.693, 0.0, 0.0], [0.0, 7.693, 0.0], [3.647, 3.727, 36.741]], "species": ["Ni", "Ni", "Ni", "Ni", "Ni", "Ni", "Ni", "Ni", "Ga", "Ga", "Ga", "V", "V", "V", "V", "Ga", "Ni", "Ni", "Ni", "Ni", "Ni", "Ni", "Si", "Ni", "Si", "Si", "Si", "Ni", "Si", "Si", "Ni", "Si", "Si", "Si", "Si", "Si", "Si", "Si", "Si", "Si", "Si", "Si", "Si", "Si", "Si", "Si", "Si", "Si", "Si", "Si", "Si", "Si", "Si", "Si", "Si", "Si", "Si", "Si", "Si", "Si", "Si", "Si", "Si", "Si", "Si", "Si", "Si", "Si", "Si", "Si", "Si", "Si", "Si", "Si", "Si", "Si", "Si", "Si", "Si", "Si", "Si", "Si", "Si", "Si", "Si", "Si", "Si", "Si", "Si", "Si", "Ni", "Ni", "Ni", "Si", "Ni", "Si", "Si", "Si", "Ni", "Ni", "Ni", "Ni", "Ni", "V", "V", "V", "Ga", "V", "Ga", "Ga", "Ga", "Ni", "Ni", "Ni", "Ni", "Ni", "Ni", "Ni", "Ni", "V", "V", "V", "V", "Ga", "Ga", "Ga", "Ga", "Ni", "Ni", "Ni", "Ni", "Ni", "Ni", "Ni", "Ni", "V", "V", "V", "V", "Ga", "Ga", "Ga", "Ga"], "cartesian_positions_angstrom": [[3.973, 5.666, -13.403], [3.978, 2.03, -13.398], [5.992, 7.707, -13.374], [1.838, 7.705, -13.367], [2.096, 3.844, -13.355], [5.9, 3.848, -13.14], [7.789, 1.881, -13.166], [7.791, 5.831, -13.169], [3.84, 7.695, -12.154], [7.914, 3.857, -11.811], [3.934, 3.854, -11.672], [2.164, 1.932, -11.679], [2.162, 5.772, -11.682], [5.752, 6.009, -11.613], [5.749, 1.696, -11.606], [0.195, 7.7, -11.528], [7.843, 5.646, -10.29], [0.146, 2.065, -10.296], [5.934, 3.855, -10.399], [1.984, 3.852, -9.925], [2.526, 7.694, -9.982], [3.988, 5.454, -9.743], [4.734, 7.699, -9.9], [3.987, 2.254, -9.745], [6.121, 5.86, -8.905], [6.123, 1.85, -8.903], [1.877, 5.808, -8.822], [0.229, 7.705, -8.778], [1.872, 1.891, -8.828], [4.918, 3.853, -8.17], [7.27, 3.856, -8.362], [2.067, 7.696, -7.4], [5.879, 7.701, -7.425], [1.811, 3.847, -7.423], [3.768, 3.847, -6.127], [3.955, 0.0, -6.081], [-0.151, 3.846, -6.13], [0.102, 0.001, -6.087], [3.846, 5.77, -4.76], [3.846, 1.923, -4.76], [0.0, 5.77, -4.76], [0.0, 1.923, -4.76], [5.77, 1.923, -3.4], [5.77, 5.77, -3.4], [1.923, 1.923, -3.4], [1.923, 5.77, -3.4], [5.77, 3.846, -2.04], [5.77, 7.693, -2.04], [1.923, 3.846, -2.04], [1.923, 7.693, -2.04], [0.0, 0.0, -0.68], [0.0, 3.846, -0.68], [3.846, 0.0, -0.68], [3.846, 3.846, -0.68], [0.0, 1.923, 0.68], [0.0, 5.77, 0.68], [3.846, 1.923, 0.68], [3.846, 5.77, 0.68], [1.923, 5.77, 2.04], [1.923, 1.923, 2.04], [5.77, 5.77, 2.04], [5.77, 1.923, 2.04], [1.923, 7.693, 3.4], [1.923, 3.846, 3.4], [5.77, 7.693, 3.4], [5.77, 3.846, 3.4], [3.846, 3.846, 4.76], [3.846, 0.0, 4.76], [0.0, 3.846, 4.76], [0.0, 0.0, 4.76], [3.835, 5.767, 6.129], [3.831, 1.925, 6.113], [7.704, 5.766, 6.125], [7.704, 1.924, 6.128], [5.756, 1.911, 7.439], [5.772, 5.764, 7.457], [1.932, 1.941, 7.521], [1.919, 5.754, 7.53], [5.759, 3.826, 8.788], [5.753, 7.691, 8.811], [1.94, 0.005, 8.878], [1.941, 3.843, 8.958], [7.67, 0.075, 10.165], [3.875, 7.668, 10.217], [7.633, 3.798, 10.218], [3.925, 3.844, 10.259], [6.925, 5.798, 11.282], [4.468, 1.94, 11.538], [6.882, 1.915, 11.592], [4.451, 5.715, 11.616], [0.1, 7.664, 12.462], [3.712, 7.677, 12.503], [7.413, 3.89, 12.565], [1.849, 1.583, 12.763], [6.109, 5.948, 13.408], [0.839, 5.665, 13.416], [5.717, 0.482, 13.55], [5.344, 3.772, 13.654], [3.654, 5.5, 13.834], [3.901, 2.018, 13.813], [1.913, 3.636, 13.861], [7.568, 1.898, 13.983], [1.934, 7.501, 14.169], [7.474, 3.993, 15.234], [7.453, 7.378, 15.298], [3.938, 7.562, 15.402], [1.867, 1.841, 15.506], [3.772, 3.728, 15.607], [5.71, 1.89, 15.639], [1.916, 5.588, 15.668], [5.574, 5.629, 15.745], [1.837, 7.61, 16.958], [7.654, 1.81, 16.996], [3.75, 1.785, 17.131], [1.793, 3.685, 17.112], [7.62, 5.664, 17.149], [5.743, 7.623, 17.17], [5.72, 3.719, 17.225], [3.724, 5.651, 17.262], [1.793, 5.671, 18.694], [1.811, 1.785, 18.665], [5.73, 5.676, 18.722], [5.726, 1.794, 18.703], [7.647, 7.606, 18.698], [7.628, 3.706, 18.72], [3.753, 7.596, 18.659], [3.741, 3.702, 18.706], [1.882, 7.585, 20.27], [1.832, 3.721, 20.284], [5.669, 7.586, 20.292], [5.688, 3.727, 20.263], [3.762, 5.68, 20.213], [3.764, 1.778, 20.252], [7.616, 5.647, 20.313], [7.623, 1.816, 20.336], [7.615, 3.738, 21.854], [7.649, 7.571, 21.81], [3.746, 3.736, 21.795], [3.75, 7.574, 21.924], [5.644, 5.655, 21.846], [5.647, 1.81, 21.864], [1.889, 5.685, 21.868], [1.888, 1.777, 21.891]]}, "structure_relaxed_in_r2scan": {"lattice_angstrom": [[7.693, 0.0, 0.0], [0.0, 7.693, 0.0], [3.613, 3.728, 36.784]], "species": ["Ni", "Ni", "Ni", "Ni", "Ni", "Ni", "Ni", "Ni", "Ga", "Ga", "Ga", "V", "V", "V", "V", "Ga", "Ni", "Ni", "Ni", "Ni", "Ni", "Ni", "Si", "Ni", "Si", "Si", "Si", "Ni", "Si", "Si", "Ni", "Si", "Si", "Si", "Si", "Si", "Si", "Si", "Si", "Si", "Si", "Si", "Si", "Si", "Si", "Si", "Si", "Si", "Si", "Si", "Si", "Si", "Si", "Si", "Si", "Si", "Si", "Si", "Si", "Si", "Si", "Si", "Si", "Si", "Si", "Si", "Si", "Si", "Si", "Si", "Si", "Si", "Si", "Si", "Si", "Si", "Si", "Si", "Si", "Si", "Si", "Si", "Si", "Si", "Si", "Si", "Si", "Si", "Si", "Si", "Ni", "Ni", "Ni", "Si", "Ni", "Si", "Si", "Si", "Ni", "Ni", "Ni", "Ni", "Ni", "V", "V", "V", "Ga", "V", "Ga", "Ga", "Ga", "Ni", "Ni", "Ni", "Ni", "Ni", "Ni", "Ni", "Ni", "V", "V", "V", "V", "Ga", "Ga", "Ga", "Ga", "Ni", "Ni", "Ni", "Ni", "Ni", "Ni", "Ni", "Ni", "V", "V", "V", "V", "Ga", "Ga", "Ga", "Ga"], "cartesian_positions_angstrom": [[4.006, 5.671, -13.43], [4.014, 2.027, -13.41], [6.007, 7.704, -13.454], [1.824, 7.698, -13.338], [2.128, 3.848, -13.373], [5.936, 3.85, -13.175], [7.8, 1.883, -13.188], [7.799, 5.823, -13.179], [3.861, 7.692, -12.183], [7.94, 3.85, -11.834], [3.962, 3.853, -11.711], [2.173, 1.924, -11.675], [2.173, 5.775, -11.679], [5.776, 6.033, -11.636], [5.778, 1.669, -11.631], [0.187, 7.698, -11.504], [7.863, 5.616, -10.278], [0.169, 2.086, -10.276], [5.956, 3.852, -10.442], [1.997, 3.85, -9.939], [2.495, 7.696, -9.994], [4.012, 5.429, -9.76], [4.714, 7.697, -9.93], [4.013, 2.273, -9.757], [6.118, 5.855, -8.912], [6.118, 1.848, -8.909], [1.913, 5.79, -8.815], [0.206, 7.697, -8.773], [1.914, 1.908, -8.816], [4.912, 3.852, -8.178], [7.246, 3.851, -8.368], [2.047, 7.695, -7.413], [5.886, 7.696, -7.427], [1.782, 3.848, -7.392], [3.766, 3.847, -6.125], [3.947, 0.0, -6.093], [-0.192, 3.847, -6.127], [0.104, 0.0, -6.076], [3.846, 5.77, -4.76], [3.846, 1.923, -4.76], [0.0, 5.77, -4.76], [0.0, 1.923, -4.76], [5.77, 1.923, -3.4], [5.77, 5.77, -3.4], [1.923, 1.923, -3.4], [1.923, 5.77, -3.4], [5.77, 3.846, -2.04], [5.77, 7.693, -2.04], [1.923, 3.846, -2.04], [1.923, 7.693, -2.04], [0.0, 0.0, -0.68], [0.0, 3.846, -0.68], [3.846, 0.0, -0.68], [3.846, 3.846, -0.68], [0.0, 1.923, 0.68], [0.0, 5.77, 0.68], [3.846, 1.923, 0.68], [3.846, 5.77, 0.68], [1.923, 5.77, 2.04], [1.923, 1.923, 2.04], [5.77, 5.77, 2.04], [5.77, 1.923, 2.04], [1.923, 7.693, 3.4], [1.923, 3.846, 3.4], [5.77, 7.693, 3.4], [5.77, 3.846, 3.4], [3.846, 3.846, 4.76], [3.846, 0.0, 4.76], [0.0, 3.846, 4.76], [0.0, 0.0, 4.76], [3.838, 5.768, 6.129], [3.832, 1.925, 6.113], [7.709, 5.766, 6.124], [7.712, 1.926, 6.127], [5.762, 1.916, 7.437], [5.779, 5.769, 7.459], [1.939, 1.936, 7.524], [1.925, 5.753, 7.526], [5.754, 3.83, 8.784], [5.762, 7.7, 8.803], [1.95, -0.002, 8.876], [1.952, 3.843, 8.951], [7.679, 0.065, 10.161], [3.889, 7.654, 10.203], [7.639, 3.795, 10.197], [3.929, 3.854, 10.268], [6.931, 5.789, 11.285], [4.48, 1.923, 11.499], [6.853, 1.912, 11.552], [4.452, 5.733, 11.613], [0.05, 7.673, 12.464], [3.706, 7.689, 12.502], [7.48, 3.881, 12.511], [1.81, 1.662, 12.793], [6.088, 5.911, 13.395], [0.787, 5.673, 13.45], [5.686, 0.455, 13.55], [5.459, 3.711, 13.681], [3.692, 5.487, 13.853], [3.914, 2.05, 13.791], [1.899, 3.662, 13.926], [7.488, 1.915, 13.972], [1.924, 7.516, 14.119], [7.502, 3.983, 15.3], [7.454, 7.387, 15.3], [3.922, 7.557, 15.382], [1.837, 1.816, 15.505], [3.776, 3.733, 15.611], [5.705, 1.874, 15.664], [1.9, 5.624, 15.671], [5.589, 5.627, 15.755], [1.841, 7.618, 17.011], [7.65, 1.818, 17.027], [3.739, 1.786, 17.121], [1.798, 3.68, 17.09], [7.623, 5.671, 17.207], [5.724, 7.617, 17.186], [5.698, 3.71, 17.268], [3.714, 5.662, 17.242], [1.821, 5.663, 18.715], [1.822, 1.798, 18.687], [5.694, 5.683, 18.718], [5.706, 1.787, 18.723], [7.644, 7.615, 18.697], [7.64, 3.701, 18.709], [3.747, 7.598, 18.677], [3.72, 3.705, 18.725], [1.86, 7.58, 20.274], [1.801, 3.734, 20.323], [5.687, 7.576, 20.306], [5.709, 3.743, 20.233], [3.766, 5.685, 20.247], [3.767, 1.771, 20.274], [7.6, 5.648, 20.28], [7.609, 1.815, 20.346], [7.587, 3.747, 21.873], [7.634, 7.569, 21.846], [3.766, 3.735, 21.801], [3.757, 7.574, 21.952], [5.648, 5.645, 21.883], [5.643, 1.821, 21.89], [1.874, 5.694, 21.88], [1.882, 1.772, 21.897]]}}, {"contact_face": "(100)", "contact_strains_percent": [-5.2, -5.2], "area_angstrom2": 74.0, "formula": "Ga20Ni51Si96V20", "electron_barrier_eV": 0.55, "hole_barrier_eV": 0.57, "interface_energy_J_per_m2": 0.25, "depth_of_the_deepest_atom_whose_bonding_differs_from_the_bulks_angstrom": 4.1, "k_mesh": [4, 4, 1], "largest_force_eV_per_angstrom": 0.081, "relaxation_settled": true, "thickest_mixed_layer_angstrom": 2.5, "contact_atoms": 91, "contact_atoms_over_3.6_angstrom_from_the_semiconductors": 46, "structure_from_the_learned_potential": {"lattice_angstrom": [[3.846, 7.693, 0.0], [-7.693, 3.846, 0.0], [2.56, -1.72, 39.31]], "species": ["Ni", "Ni", "Ni", "Ni", "Ni", "Ni", "Ni", "Ni", "Ni", "Ni", "V", "Ga", "V", "Ga", "V", "Ga", "V", "Ga", "Ga", "V", "Ni", "Si", "Si", "Ni", "Ni", "Ni", "Ni", "Ni", "Si", "Ni", "Ni", "Si", "Si", "Si", "Ni", "Ni", "Si", "Si", "Si", "Ni", "Si", "Si", "Si", "Si", "Si", "Si", "Si", "Si", "Si", "Si", "Si", "Si", "Si", "Si", "Si", "Si", "Si", "Si", "Si", "Si", "Si", "Si", "Si", "Si", "Si", "Si", "Si", "Si", "Si", "Si", "Si", "Si", "Si", "Si", "Si", "Si", "Si", "Si", "Si", "Si", "Si", "Si", "Si", "Si", "Si", "Si", "Si", "Si", "Si", "Si", "Si", "Si", "Si", "Si", "Si", "Si", "Si", "Si", "Si", "Si", "Si", "Si", "Si", "Si", "Si", "Si", "Si", "Si", "Si", "Si", "Si", "Si", "Si", "Si", "Si", "Si", "Si", "Si", "Si", "Ni", "Si", "Si", "Si", "Ni", "Ni", "Si", "Si", "Ni", "Ni", "Ni", "Ni", "Si", "Ni", "Si", "Si", "Ni", "Ni", "V", "V", "Ga", "V", "Ga", "Ga", "V", "V", "Ga", "Ga", "Ni", "Ni", "Ni", "Ni", "Ni", "Ni", "Ni", "Ni", "Ni", "Ni", "V", "V", "V", "V", "V", "Ga", "Ga", "Ga", "Ga", "Ga", "Ni", "Ni", "Ni", "Ni", "Ni", "Ni", "Ni", "Ni", "Ni", "Ni", "V", "V", "V", "V", "V", "Ga", "Ga", "Ga", "Ga", "Ga"], "cartesian_positions_angstrom": [[-5.826, 3.661, -16.063], [2.979, 7.856, -16.03], [0.114, 8.105, -16.003], [-5.119, 8.864, -15.992], [-3.152, 3.295, -15.931], [-2.798, 5.879, -15.905], [-0.479, 2.863, -15.951], [-0.176, 5.441, -15.926], [-2.466, 8.438, -15.908], [-5.466, 6.293, -15.915], [-0.917, 9.823, -14.59], [-3.596, 10.117, -14.491], [1.429, 6.685, -14.548], [-2.121, 1.606, -14.469], [-6.96, 5.053, -14.482], [-1.282, 7.027, -14.276], [-4.028, 7.41, -14.261], [-4.23, 4.771, -14.219], [1.092, 4.044, -14.232], [-1.586, 4.254, -14.158], [-2.478, 8.668, -12.752], [-0.221, 2.377, -12.678], [-5.699, 3.285, -12.577], [2.715, 5.618, -12.579], [0.087, 5.875, -12.57], [-0.01, 9.205, -12.499], [-2.631, 6.129, -12.424], [-5.62, 5.669, -12.316], [1.638, 7.643, -12.304], [-3.601, 3.904, -11.77], [-0.004, 0.166, -11.751], [-4.314, 7.534, -11.633], [-1.375, 4.233, -11.672], [-0.993, 7.551, -11.394], [0.975, 3.89, -11.393], [-1.843, 1.942, -11.088], [-3.915, 9.79, -10.445], [-3.955, 2.158, -10.268], [-3.815, 5.604, -10.265], [-5.634, 3.942, -10.239], [0.281, 1.925, -10.258], [-0.006, 5.708, -10.183], [-2.038, 9.571, -8.954], [1.967, 5.824, -8.891], [-1.912, 1.942, -8.838], [-1.937, 5.723, -8.818], [-5.659, 5.794, -8.73], [-5.782, 3.794, -7.499], [-1.932, 7.682, -7.514], [1.913, 7.716, -7.497], [1.957, 3.924, -7.476], [-1.912, 3.825, -7.456], [-0.008, 7.702, -6.136], [-3.848, 3.831, -6.125], [-3.826, 7.702, -6.116], [-7.708, 3.845, -6.129], [0.018, 3.848, -6.119], [0.0, 9.616, -4.76], [-3.846, 5.77, -4.76], [-3.846, 9.616, -4.76], [0.0, 1.923, -4.76], [0.0, 5.77, -4.76], [1.923, 5.77, -3.4], [-1.923, 1.923, -3.4], [-1.923, 5.77, -3.4], [-1.923, 9.616, -3.4], [-5.77, 5.77, -3.4], [1.923, 7.693, -2.04], [-1.923, 3.846, -2.04], [-1.923, 7.693, -2.04], [-5.77, 3.846, -2.04], [-5.77, 7.693, -2.04], [-3.846, 7.693, -0.68], [-7.693, 3.846, -0.68], [0.0, 3.846, -0.68], [0.0, 7.693, -0.68], [-3.846, 3.846, -0.68], [-3.846, 9.616, 0.68], [0.0, 1.923, 0.68], [0.0, 5.77, 0.68], [0.0, 9.616, 0.68], [-3.846, 5.77, 0.68], [-1.923, 5.77, 2.04], [-1.923, 9.616, 2.04], [-5.77, 5.77, 2.04], [1.923, 5.77, 2.04], [-1.923, 1.923, 2.04], [-1.923, 7.693, 3.4], [-5.77, 3.846, 3.4], [-5.77, 7.693, 3.4], [1.923, 7.693, 3.4], [-1.923, 3.846, 3.4], [0.0, 3.846, 4.76], [0.0, 7.693, 4.76], [-3.846, 3.846, 4.76], [-3.846, 7.693, 4.76], [-3.846, 11.539, 4.76], [-0.002, 5.766, 6.13], [-0.018, 9.609, 6.124], [-3.836, 5.768, 6.118], [-3.838, 9.624, 6.117], [-0.008, 1.926, 6.128], [-5.758, 5.768, 7.471], [1.94, 5.784, 7.476], [-1.949, 1.916, 7.484], [-1.925, 5.715, 7.5], [-1.937, 9.649, 7.503], [-1.929, 7.676, 8.804], [1.896, 3.855, 8.807], [2.01, 7.697, 8.862], [-2.006, 3.795, 8.896], [-5.747, 3.885, 8.892], [0.041, 7.706, 10.108], [-0.028, 3.791, 10.129], [-3.876, 7.622, 10.168], [-7.632, 3.901, 10.259], [-3.892, 3.845, 10.343], [-0.376, 5.752, 11.383], [-3.452, 9.502, 11.49], [-1.845, 7.687, 11.534], [-0.208, 9.459, 11.686], [0.194, 2.271, 11.925], [-3.978, 5.995, 11.914], [-7.536, 3.874, 12.481], [-3.888, 3.848, 12.651], [1.388, 5.299, 12.779], [-1.755, 3.069, 12.976], [-2.054, 5.485, 12.964], [-5.64, 7.028, 13.18], [-1.878, 9.798, 13.224], [-0.163, 6.933, 13.584], [-5.815, 4.787, 13.505], [-4.283, 9.376, 13.562], [2.082, 7.561, 13.564], [-2.584, 7.609, 13.695], [0.578, 9.307, 13.859], [-0.155, 4.209, 14.1], [-4.063, 6.041, 15.061], [-3.52, 11.339, 15.193], [-4.56, 3.341, 15.196], [1.471, 5.497, 15.38], [0.976, 2.57, 15.355], [-1.401, 5.715, 15.447], [-1.822, 3.02, 15.512], [-1.106, 8.396, 15.545], [-3.728, 8.74, 15.736], [1.595, 8.124, 15.83], [-3.095, 4.544, 16.863], [-0.114, 4.146, 16.881], [-5.617, 4.894, 16.949], [-0.465, 1.5, 16.964], [-2.193, 10.084, 17.009], [-5.243, 7.458, 17.008], [-3.535, 2.03, 17.051], [0.074, 6.78, 17.094], [-2.618, 7.086, 17.066], [2.894, 6.56, 17.203], [-4.512, 3.434, 18.658], [0.925, 2.605, 18.587], [-1.44, 5.639, 18.555], [-3.7, 8.76, 18.582], [1.655, 8.071, 18.594], [-4.112, 6.042, 18.665], [1.312, 5.278, 18.561], [-1.071, 8.406, 18.572], [-7.147, 3.814, 18.705], [-1.787, 3.027, 18.456], [-2.18, 9.898, 20.242], [-0.698, 1.521, 20.16], [-2.904, 4.508, 20.178], [-5.236, 7.64, 20.181], [0.126, 6.86, 20.089], [-5.658, 4.955, 20.251], [-0.269, 4.138, 20.101], [-2.548, 7.248, 20.184], [2.807, 6.452, 20.164], [-3.328, 1.872, 20.171], [-4.091, 6.08, 21.76], [1.238, 5.293, 21.722], [-0.998, 8.36, 21.793], [-7.218, 3.809, 21.793], [-1.76, 3.036, 21.764], [-3.731, 8.763, 21.792], [1.657, 7.999, 21.752], [-4.476, 3.428, 21.746], [0.892, 2.649, 21.735], [-1.385, 5.681, 21.716]]}, "structure_relaxed_in_r2scan": {"lattice_angstrom": [[3.846, 7.693, 0.0], [-7.693, 3.846, 0.0], [2.557, -1.7, 39.315]], "species": ["Ni", "Ni", "Ni", "Ni", "Ni", "Ni", "Ni", "Ni", "Ni", "Ni", "V", "Ga", "V", "Ga", "V", "Ga", "V", "Ga", "Ga", "V", "Ni", "Si", "Si", "Ni", "Ni", "Ni", "Ni", "Ni", "Si", "Ni", "Ni", "Si", "Si", "Si", "Ni", "Ni", "Si", "Si", "Si", "Ni", "Si", "Si", "Si", "Si", "Si", "Si", "Si", "Si", "Si", "Si", "Si", "Si", "Si", "Si", "Si", "Si", "Si", "Si", "Si", "Si", "Si", "Si", "Si", "Si", "Si", "Si", "Si", "Si", "Si", "Si", "Si", "Si", "Si", "Si", "Si", "Si", "Si", "Si", "Si", "Si", "Si", "Si", "Si", "Si", "Si", "Si", "Si", "Si", "Si", "Si", "Si", "Si", "Si", "Si", "Si", "Si", "Si", "Si", "Si", "Si", "Si", "Si", "Si", "Si", "Si", "Si", "Si", "Si", "Si", "Si", "Si", "Si", "Si", "Si", "Si", "Si", "Si", "Si", "Si", "Ni", "Si", "Si", "Si", "Ni", "Ni", "Si", "Si", "Ni", "Ni", "Ni", "Ni", "Si", "Ni", "Si", "Si", "Ni", "Ni", "V", "V", "Ga", "V", "Ga", "Ga", "V", "V", "Ga", "Ga", "Ni", "Ni", "Ni", "Ni", "Ni", "Ni", "Ni", "Ni", "Ni", "Ni", "V", "V", "V", "V", "V", "Ga", "Ga", "Ga", "Ga", "Ga", "Ni", "Ni", "Ni", "Ni", "Ni", "Ni", "Ni", "Ni", "Ni", "Ni", "V", "V", "V", "V", "V", "Ga", "Ga", "Ga", "Ga", "Ga"], "cartesian_positions_angstrom": [[-5.845, 3.612, -16.108], [2.984, 7.826, -16.049], [0.124, 8.103, -16.001], [-5.112, 8.861, -16.008], [-3.199, 3.244, -15.978], [-2.82, 5.844, -15.896], [-0.497, 2.813, -15.998], [-0.178, 5.399, -15.91], [-2.458, 8.417, -15.904], [-5.484, 6.257, -15.947], [-0.929, 9.809, -14.571], [-3.6, 10.094, -14.503], [1.448, 6.665, -14.505], [-2.128, 1.582, -14.497], [-6.944, 5.005, -14.446], [-1.289, 6.973, -14.31], [-4.07, 7.394, -14.297], [-4.247, 4.755, -14.228], [1.07, 3.996, -14.274], [-1.623, 4.184, -14.181], [-2.488, 8.659, -12.786], [-0.24, 2.37, -12.686], [-5.723, 3.282, -12.541], [2.737, 5.664, -12.543], [0.089, 5.867, -12.568], [-0.073, 9.273, -12.44], [-2.651, 6.108, -12.453], [-5.616, 5.652, -12.304], [1.612, 7.694, -12.32], [-3.608, 3.938, -11.73], [-0.016, 0.187, -11.741], [-4.321, 7.538, -11.653], [-1.385, 4.243, -11.685], [-1.021, 7.535, -11.459], [0.963, 3.887, -11.442], [-1.848, 1.97, -11.105], [-3.884, 9.809, -10.429], [-3.927, 2.206, -10.216], [-3.821, 5.649, -10.251], [-5.641, 3.968, -10.2], [0.284, 1.963, -10.263], [0.008, 5.714, -10.191], [-2.02, 9.567, -8.942], [1.985, 5.829, -8.896], [-1.896, 1.949, -8.831], [-1.932, 5.734, -8.826], [-5.67, 5.797, -8.707], [-5.788, 3.8, -7.48], [-1.919, 7.686, -7.502], [1.927, 7.713, -7.493], [1.957, 3.93, -7.471], [-1.911, 3.837, -7.458], [0.002, 7.703, -6.132], [-3.848, 3.833, -6.122], [-3.823, 7.701, -6.114], [-7.707, 3.844, -6.117], [0.016, 3.851, -6.118], [0.0, 9.616, -4.76], [-3.846, 5.77, -4.76], [-3.846, 9.616, -4.76], [0.0, 1.923, -4.76], [0.0, 5.77, -4.76], [1.923, 5.77, -3.4], [-1.923, 1.923, -3.4], [-1.923, 5.77, -3.4], [-1.923, 9.616, -3.4], [-5.77, 5.77, -3.4], [1.923, 7.693, -2.04], [-1.923, 3.846, -2.04], [-1.923, 7.693, -2.04], [-5.77, 3.846, -2.04], [-5.77, 7.693, -2.04], [-3.846, 7.693, -0.68], [-7.693, 3.846, -0.68], [0.0, 3.846, -0.68], [0.0, 7.693, -0.68], [-3.846, 3.846, -0.68], [-3.846, 9.616, 0.68], [0.0, 1.923, 0.68], [0.0, 5.77, 0.68], [0.0, 9.616, 0.68], [-3.846, 5.77, 0.68], [-1.923, 5.77, 2.04], [-1.923, 9.616, 2.04], [-5.77, 5.77, 2.04], [1.923, 5.77, 2.04], [-1.923, 1.923, 2.04], [-1.923, 7.693, 3.4], [-5.77, 3.846, 3.4], [-5.77, 7.693, 3.4], [1.923, 7.693, 3.4], [-1.923, 3.846, 3.4], [0.0, 3.846, 4.76], [0.0, 7.693, 4.76], [-3.846, 3.846, 4.76], [-3.846, 7.693, 4.76], [-3.846, 11.539, 4.76], [-0.0, 5.764, 6.128], [-0.016, 9.61, 6.123], [-3.832, 5.77, 6.117], [-3.831, 9.626, 6.114], [-0.007, 1.927, 6.13], [-5.755, 5.773, 7.468], [1.946, 5.786, 7.466], [-1.949, 1.927, 7.487], [-1.919, 5.726, 7.497], [-1.931, 9.658, 7.503], [-1.926, 7.687, 8.794], [1.907, 3.86, 8.8], [2.002, 7.698, 8.844], [-1.992, 3.812, 8.899], [-5.74, 3.895, 8.89], [0.046, 7.715, 10.104], [-0.01, 3.808, 10.134], [-3.885, 7.624, 10.171], [-7.635, 3.901, 10.235], [-3.883, 3.842, 10.352], [-0.367, 5.78, 11.386], [-3.434, 9.526, 11.466], [-1.888, 7.662, 11.449], [-0.235, 9.48, 11.645], [0.234, 2.292, 11.916], [-3.959, 6.005, 11.951], [-7.52, 3.916, 12.461], [-3.873, 3.855, 12.69], [1.368, 5.301, 12.803], [-1.73, 3.058, 12.951], [-2.022, 5.5, 12.986], [-5.62, 7.043, 13.181], [-1.879, 9.837, 13.206], [-0.155, 6.93, 13.664], [-5.811, 4.785, 13.53], [-4.279, 9.4, 13.536], [2.096, 7.59, 13.525], [-2.589, 7.654, 13.616], [0.57, 9.314, 13.826], [-0.156, 4.189, 14.126], [-4.033, 6.019, 15.014], [-3.532, 11.313, 15.197], [-4.553, 3.34, 15.219], [1.481, 5.447, 15.391], [0.993, 2.552, 15.356], [-1.402, 5.696, 15.468], [-1.843, 3.032, 15.476], [-1.121, 8.406, 15.515], [-3.721, 8.731, 15.712], [1.566, 8.093, 15.789], [-3.09, 4.535, 16.895], [-0.112, 4.119, 16.879], [-5.624, 4.878, 16.947], [-0.512, 1.512, 16.921], [-2.195, 10.051, 17.022], [-5.242, 7.468, 16.988], [-3.53, 2.0, 17.052], [0.061, 6.778, 17.09], [-2.607, 7.08, 17.076], [2.889, 6.558, 17.219], [-4.507, 3.428, 18.657], [0.909, 2.599, 18.58], [-1.441, 5.614, 18.548], [-3.705, 8.756, 18.594], [1.659, 8.069, 18.602], [-4.129, 6.039, 18.644], [1.307, 5.265, 18.544], [-1.064, 8.395, 18.585], [-7.15, 3.827, 18.686], [-1.787, 3.01, 18.478], [-2.199, 9.9, 20.231], [-0.684, 1.499, 20.203], [-2.916, 4.539, 20.189], [-5.246, 7.614, 20.172], [0.123, 6.825, 20.083], [-5.675, 4.968, 20.258], [-0.262, 4.136, 20.115], [-2.549, 7.222, 20.162], [2.8, 6.456, 20.139], [-3.328, 1.87, 20.179], [-4.089, 6.09, 21.781], [1.243, 5.277, 21.749], [-1.008, 8.351, 21.772], [-7.22, 3.789, 21.784], [-1.774, 3.047, 21.759], [-3.744, 8.759, 21.786], [1.641, 7.973, 21.739], [-4.487, 3.424, 21.729], [0.883, 2.65, 21.766], [-1.382, 5.681, 21.733]]}}], "notes_on_the_results": {"notes": ["in all of its cells the two crystals have mixed, so the interface isn't abrupt: the barrier there is that of the mixed layer found, and not of the contact's own crystal and face, and the interface energy includes the heat of that reaction, as far as this thin cell and short search let it go", "the search could add or remove atoms at the chemical potentials given, as if from a reservoir, and the interface energy includes what that gained; had the two crystals been their only source, with pure elements left over, the same cells would give 0.65 J/m², or less if those elements reacted in turn"]}, "run_times": ["structure search with the learned potential PET-MAD, 5 runs (143 to 217 atoms): 539 to 1,605 s each on 16 vCPUs (AMD EPYC, Intel Xeon).", "r²SCAN relaxation in our DFT code, 2 runs (143 to 187 atoms): 115 to 175 s each on 16 vCPUs (AMD EPYC).", "r²SCAN single point in our DFT code (143 atoms): 582 s on 16 vCPUs (AMD EPYC).", "r²SCAN single point in our DFT code (187 atoms): 292 s on 16 vCPUs (AMD EPYC)."]}